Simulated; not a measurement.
{"formula": "Te", "space_group": "P3_121", "property": "vacancy", "of": {"defect": "Te vacancy", "charge": 0}, "method": {"name": "r²SCAN+rVV10 supercell, relaxed in a fixed cell", "program": "dft", "known_error": "In 25 pure metals the vacancy's energy was 0.3 eV from the measured one on average and up to 1.1 eV off, and five vacancies other than O's in compounds with a gap were 0.2 to 1.1 eV too low; no alloy or metallic compound was checked, and of magnetic compounds only two oxides, whose O vacancies were 0.3 and 0.9 eV too high."}, "notes": ["It is in a supercell of 72 atoms that repeats every 11.9 Å.", "This functional tends to spread holes that may really be localised, with a distortion and a deep level, and no starting structure was made to localise one.", "Only the neutral defect was calculated, though in a crystal with a gap a charged one may cost less.", "The values leave out spin–orbit coupling.", "The remaining notes are on the crystal's structure and ground state.", "The ground state's two gaps alone don't show whether spin–orbit coupling has inverted the bands.", "With spin–orbit coupling a gap in r²SCAN+rVV10 is usually too narrow, unless the bands are inverted, so it needn't be nearer the real one than the gap without."], "caution": "The crystal's structure or ground state is in some doubt; see the notes after the results.", "structure": {"cell": {"a": 4.466, "c": 5.949}, "sites": [["Te", "3a", 0.2649, 0, "1/3"]], "relaxed_in": "r²SCAN+rVV10", "starting_structure": "a measured one from the Crystallography Open Database"}, "values": {"formation_energy_with_its_atom_put_in_its_element_eV": 1.1, "the_same_with_no_atom_moved_eV": 1.38, "element_as": "trigonal Te (space group P3_121)", "change_of_net_moment_muB": 0.0}, "measured": ["Measured on Te (P3121): vacancy formation energy 0.8 eV (single crystal, approximate, from quenched-in acceptor concentration attributed to vacancies, quenching)."], "ground_state": {"method": "r²SCAN+rVV10", "program": "dft", "energy_above_hull_meV_per_atom": 0, "magnetic_order": "none"}, "notes_on_the_results": {"notes": ["Relaxing moves the nearest atoms: 2 Te by 0.26 Å inwards on average.", "The crystal's gap in r²SCAN+rVV10 is 0.31 eV, and the vacancy leaves 2.0 holes in the valence band or near it. Electrons or holes crowd the band of so small a cell, and an estimate of that, 0.09 eV, has been taken off the energy.", "A learned potential (PET-OMat) gave DFT its first guess, and found no other low minimum by pushing the atoms around this vacancy.", "The remaining notes are on the crystal's structure and ground state.", "Learned potentials relaxed some other structures of this formula and put them higher, and DFT didn't calculate them, so one may still be lower.", "In r²SCAN+rVV10, a gap as narrow as this crystal's is often half the real one, or less."]}, "run_times": {"this_property": ["The learned potential PET-OMat, relaxations of a supercell with a vacancy (71 atoms, 1 defect position): 43 s on 16 vCPUs (AMD EPYC).", "r²SCAN+rVV10 relaxation in a fixed cell, 2 runs (2×2×2 k-mesh): 21 min (71 atoms, 6 steps) and 21 min (72 atoms, 4 steps) on 16 vCPUs (Intel Xeon).", "r²SCAN+rVV10 single point, 4 runs (71 atoms): from 3.5 min (2×2×2 k-mesh) to 23 min (24 k-points) on 16 vCPUs, summing to 57 min.", "r²SCAN+rVV10 single point, 2 runs (3 atoms): 7 s (192 k-points) and 10 s (576 k-points) on 4 vCPUs (Intel Xeon).", "Together these used 27 vCPU-hours.", "Its runs, timed or not, include those on the perfect crystal, but not any shared ones behind its element's energy."]}}